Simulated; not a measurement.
{"formula": "B6O", "space_group": "Cmcm", "property": "lattice thermal conductivity", "of": {"temperature_K": 600}, "method": {"name": "the phonons' Boltzmann equation with three-phonon, four-phonon and isotope scattering, and wave-like tunnelling between branches, on forces from r²SCAN", "program": "The DFT code, phono3py 4.13 and FourPhonon 1.3, with our own scripts for the force constants", "known_error": "In our test of r²SCAN near 300 K on 44 crystals that are bonded in three dimensions, it lay typically 13% above single crystals' measured values and 50% above polycrystals', and one in ten was off by a factor of 2."}, "notes": ["The conductivity is a mean over directions, for the perfect lattice as it is at 0 K, whether or not that survives to this temperature.", "The force constants were fitted to the forces in 50 randomly displaced supercells, with Born charges found by perturbation theory with r²SCAN.", "The strongest bonds set the cubic forces' share, which says little of a loosely held atom.", "The carriers' medians are weighted by the heat that each mode carries, and that of the free path needn't be the product of the other two. These medians follow whichever modes still carry the heat, so more scattering can raise them.", "Branches are counted from the lowest at each wavevector.", "The phonons' mesh has 126 wavevectors, and a listed mode's share of the heat is that of all its equivalent wavevectors together. The modes nearest Γ also stand for the longer waves that the mesh misses, so their shares, and those of the lowest frequencies, depend on the mesh.", "Tunnelling between branches is in the conductivity, and is left out of the shares of the heat and of the medians.", "An element's sites are numbered in the order in which the structure lists them.", "Wavevectors q are in the reciprocal axes of the conventional cell.", "The remaining notes are on the crystal's structure and ground state.", "The gap in r²SCAN is typically 20 to 30% too narrow, by our tests."], "values": {"conductivity_W_per_m_K": 61, "conductivity_by_axis_W_per_m_K": {"a": 74, "b": 53, "c": 55}, "isotopically_pure_conductivity_W_per_m_K": 66, "conductivity_in_100_nm_grains_W_per_m_K": 29, "conductivity_by_axis_within_one_100_nm_grain_W_per_m_K": {"a": 36, "b": 24, "c": 26}, "frequency_below_which_heat_is_carried_in_100_nm_grains_cm-1": {"50%": 255, "90%": 573}, "percent_of_heat_by_the_lowest_three_branches_in_100_nm_grains": 53, "lattice_thermal_diffusivity_mm2_per_s": 14, "isochoric_heat_capacity_MJ_per_m3_K": 4.31, "heat_carriers": {"median_free_path_nm": 130, "median_speed_km_per_s": 8.1, "median_lifetime_ps": 14, "percent_of_heat_capacity_that_carries_half_the_heat": 0.66}, "frequency_below_which_heat_is_carried_cm-1": {"50%": 183, "90%": 426}, "percent_of_heat_by_frequency_cm-1": {"0 to 100": 6, "100 to 200": 48, "200 to 300": 25, "300 to 400": 9, "400 to 500": 5, "500 to 600": 2, "over 600": 4}, "percent_of_heat_by_branch": {"1": 26, "2": 31, "3": 16, "4": 5, "5": 5, "6": 2, "7 to 84": 15}, "modes_that_carry_the_most_heat": [{"branch": 3, "at": "q = (1/7, 0, 0)", "equivalent_wavevectors": 2, "frequency_cm-1": 134, "speed_km_per_s": 15, "lifetime_ps": 30, "percent_of_heat": 4.2}, {"branch": 2, "at": "q = (0, 1/3, 0)", "equivalent_wavevectors": 2, "frequency_cm-1": 110, "speed_km_per_s": 8.3, "lifetime_ps": 51, "percent_of_heat": 3.9}, {"branch": 2, "at": "q = (1/7, 1/3, 1/3)", "equivalent_wavevectors": 8, "frequency_cm-1": 182, "speed_km_per_s": 8.4, "lifetime_ps": 15, "percent_of_heat": 3.4}, {"branch": 1, "at": "q = (1/7, 0, 0)", "equivalent_wavevectors": 2, "frequency_cm-1": 79, "speed_km_per_s": 8.8, "lifetime_ps": 66, "percent_of_heat": 3.4}, {"branch": 2, "at": "q = (1/7, 0, 1/3)", "equivalent_wavevectors": 4, "frequency_cm-1": 151, "speed_km_per_s": 9.4, "lifetime_ps": 21, "percent_of_heat": 3.4}, {"branch": 3, "at": "q = (1/7, 1/3, 0)", "equivalent_wavevectors": 4, "frequency_cm-1": 203, "speed_km_per_s": 12, "lifetime_ps": 14, "percent_of_heat": 3.3}, {"branch": 2, "at": "q = (0, 0, 1/3)", "equivalent_wavevectors": 2, "frequency_cm-1": 117, "speed_km_per_s": 8.8, "lifetime_ps": 33, "percent_of_heat": 3.0}, {"branch": 2, "at": "q = (0, 1/3, 1/3)", "equivalent_wavevectors": 4, "frequency_cm-1": 159, "speed_km_per_s": 8.4, "lifetime_ps": 24, "percent_of_heat": 3.0}], "heat_capacity_weighted_anharmonic_linewidth_percent_of_frequency": 0.37, "cubic_forces_at_classical_thermal_displacements_percent_of_harmonic": 16, "four_phonon_percent_of_heat_carrying_phonons_scattering": 3, "tunnelling_percent_of_conductivity": 2}, "structure": {"cell": {"a": 5.372, "b": 8.749, "c": 8.704}, "sites": [["B", "8f", 0, 0.0494, 0.0834], ["B", "8f", 0, 0.2559, 0.0876], ["B", "8g", 0.1653, 0.3242, 0.25], ["B", "8g", 0.1658, 0.9875, 0.25], ["B", "16h", 0.2373, 0.3454, 0.6492], ["O", "8f", 0, 0.3403, 0.561]], "relaxed_in": "r²SCAN", "starting_structure": "a calculated one from the Open Quantum Materials Database"}, "ground_state": {"method": "r²SCAN", "program": "dft", "energy_above_hull_meV_per_atom": 0, "magnetic_order": "none"}, "notes_on_the_results": {"notes": ["The conductivity would be 3% higher without four-phonon scattering, and unchanged in the relaxation-time approximation.", "Our own correction for the longest sound waves, which phono3py's mesh samples poorly, gives 19% of the conductivity.", "The grains' walls are taken to scatter every phonon. The conductivity in grains includes 1.2 W/(m K) of tunnelling, which was calculated again with the walls' scattering added to the modes' widths. The values by axis within one grain include tunnelling.", "By the fitted force constants, the lowest optical mode at Γ is 273 cm⁻¹, moving the atoms mostly along a, with 83% of its kinetic energy on B (29% on B5 and 20% on B4) and 17% on O; and the lowest mode of the waves that double the cell, at q = (0, 0, 1/2), is 158 cm⁻¹, moving the atoms mostly along b, with 76% of its kinetic energy on B (26% on B5 and 13% on B3) and 24% on O. A mode can be low because its atoms are heavy, so these shares needn't show which atom is held most loosely.", "A separate calculation of its harmonic spectrum, by frozen waves, found no imaginary mode at its own wavevectors."]}, "run_times": {"this_property": ["Drawing of randomly displaced supercells: 3 s on 4 vCPUs (AMD EPYC).", "r²SCAN single point, 54 runs: from 6 s (84 atoms, 6 k-points) to 19 s (140 atoms, 2×2×2 k-mesh) on 16 vCPUs, summing to 8.3 min.", "r²SCAN DFPT permittivity and Born charges with their ground state (28 atoms, 81 k-points, further k-points of its own for the field's response): 23 s on 16 vCPUs (AMD EPYC).", "phono3py and FourPhonon, phonon Boltzmann transport with three-phonon scattering and randomly sampled four-phonon processes, after a fit of force constants to given forces (28 atoms, 126 three-phonon q-points): 5.7 min on 16 vCPUs (AMD EPYC).", "Together these used 3.8 vCPU-hours."]}}